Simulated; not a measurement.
{"formula": "Sr2GeO4", "space_group": "Fddd", "property": "Seebeck coefficient against doping and temperature", "of": {"carriers": "electrons"}, "method": {"name": "Boltzmann equation at a constant relaxation time, on HSE06's bands with spin–orbit coupling, as our own script fitted them to its levels and r²SCAN's", "program": "The DFT code and BoltzTraP2 26.3.1", "known_error": "In our only tests with gaps over 1 eV in r²SCAN, on three oxides and TiCoSb, whose gaps reach 2.2 eV, it fell short of all 14 measured coefficients, typically by a third."}, "notes": ["BoltzTraP2 interpolated the bands from 173 k-points that symmetry leaves distinct, and misses further points near the edges by about 1 meV.", "Each mass is that of one parabolic band with as many electrons and the same conductivity or Seebeck coefficient.", "The values without an axis are for grains of all orientations side by side.", "While one sign of carrier conducts, the coefficient depends on how the relaxation time changes with energy, and not on its length. The second set of values has scattering in proportion to the density of states, which in doped crystals missed measurements by more, nearly always falling short, and sometimes had the wrong sign.", "The highest power factor is sought among the dopings of 10¹⁷ to 10²¹ per cm³ that give the coefficient the carriers' own sign, and leave the Fermi level within 0.5 eV of the gap.", "Doping only moves the Fermi level in the static crystal's bands, which is crude at 10²¹ per cm³. Phonon drag and polarons are left out, and whether the crystal can be so doped or so heated isn't calculated.", "The remaining notes are on the crystal's structure and ground state.", "The gap in r²SCAN is typically 20 to 30% too narrow, by our tests."], "caution": "Some of these results are doubtful; see the notes after them.", "structure": {"origin_choice": 2, "cell": {"a": 6.574, "b": 10.463, "c": 13.05}, "sites": [["Sr", "16f", 0.125, 0.439, 0.125], ["Ge", "8a", 0.125, 0.125, 0.125], ["O", "32h", 0.0327, 0.2689, 0.4441]], "relaxed_in": "r²SCAN", "starting_structure": "a calculated one from the Alexandria database"}, "values": {"net_doping_per_cm3": [1e+18, 1e+19, 1e+20, 1e+21], "seebeck_coefficient_microvolt_per_K": {"300 K": [-377, -189, -57, null], "600 K": [-467, -273, -106, null], "900 K": [-521, -324, -145, null]}, "seebeck_coefficient_with_scattering_by_density_of_states_microvolt_per_K": {"300 K": [-328, -148, -35, null], "600 K": [-419, -226, -72, null], "900 K": [-471, -276, -104, null]}, "seebeck_coefficient_by_axis_microvolt_per_K": {"a": {"300 K": [-377, -189, -57, null], "600 K": [-467, -273, -106, null], "900 K": [-520, -324, -145, null]}, "b": {"300 K": [-377, -189, -57, null], "600 K": [-467, -273, -106, null], "900 K": [-521, -325, -145, null]}, "c": {"300 K": [-378, -189, -57, null], "600 K": [-467, -273, -106, null], "900 K": [-521, -325, -145, null]}}, "conductivity_over_relaxation_time_1e18_per_ohm_m_s": {"300 K": [0.069, 0.68, 6.5, null], "600 K": [0.067, 0.67, 6.4, null], "900 K": [0.065, 0.65, 6.3, null]}, "conductivity_over_relaxation_time_by_axis_1e18_per_ohm_m_s": {"a": {"300 K": [0.069, 0.69, 6.5, null], "600 K": [0.068, 0.67, 6.5, null], "900 K": [0.066, 0.65, 6.3, null]}, "b": {"300 K": [0.074, 0.74, 7.0, null], "600 K": [0.072, 0.72, 6.9, null], "900 K": [0.071, 0.7, 6.8, null]}, "c": {"300 K": [0.062, 0.62, 5.9, null], "600 K": [0.061, 0.6, 5.8, null], "900 K": [0.059, 0.59, 5.7, null]}}, "fermi_level_above_the_conduction_band_bottom_eV": {"300 K": [-0.05, 0.02, 0.19, null], "600 K": [-0.15, -0.02, 0.17, null], "900 K": [-0.27, -0.09, 0.15, null]}, "conductivity_mass_in_electron_masses": {"300 K": [0.41, 0.41, 0.43, null], "600 K": [0.42, 0.42, 0.44, null], "900 K": [0.43, 0.43, 0.45, null]}, "seebeck_mass_in_electron_masses": {"300 K": [0.4, 0.41, 0.41, null], "600 K": [0.41, 0.41, 0.42, null], "900 K": [0.41, 0.41, 0.42, null]}, "highest_power_factor_over_relaxation_time_1e10_W_per_m_K2_s": {"300 K": 2.6, "600 K": 7.4, "900 K": 13}, "doping_at_that_power_factor_per_cm3": {"300 K": 2e+19, "600 K": 7e+19, "900 K": 1e+20}, "seebeck_coefficient_at_that_power_factor_microvolt_per_K": {"300 K": -130, "600 K": -132, "900 K": -135}, "gap_of_these_bands_eV": 5.23}, "ground_state": {"method": "r²SCAN", "program": "dft", "energy_above_hull_meV_per_atom": 22, "magnetic_order": "none"}, "notes_on_the_results": {"notes": ["The bands are r²SCAN's, corrected by a fit to HSE06's own levels at 38 k-points. Near the edges the fit misses a point that is left out of it by about 3 meV, on average.", "The bands have a gap of 5.23 eV, against a gap of 4.17 eV in r²SCAN with spin–orbit coupling.", "Within 0.3 eV of their bottom, the conduction bands have minima at Γ (one valley).", "A null Seebeck coefficient at one doping is where the Fermi level would lie over 0.5 eV beyond the gap, which wasn't calculated.", "The remaining notes are on the crystal's structure and ground state.", "The crystal lies 22 meV per atom above another structure of this formula, one from the Materials Project in space group Pna2_1."]}, "run_times": {"this_property": ["r²SCAN+SOC single point with band energies, 5 runs (14 atoms, 45 k-points): from 12 s (bands at 8 k-points) to 25 s (bands at 69 k-points) on 16 vCPUs (AMD EPYC), summing to 90 s.", "Gaussian-process model of a hybrid's correction to the bands, 3 runs: 2 s each on 4 vCPUs (AMD EPYC), summing to 6 s.", "HSE06+SOC single point with band energies, 2 runs (14 atoms, 3×3×3 k-mesh, light settings): 93 s (bands at 12 k-points) and 2.1 min (bands at 18 k-points) on 16 vCPUs (AMD EPYC).", "BoltzTraP2, band interpolation and Boltzmann transport (14 atoms, 14 bands, 173 irreducible k-points): 6 s on 4 vCPUs (AMD EPYC).", "BoltzTraP2, band interpolation and search for valleys (14 atoms, 14 bands, 173 irreducible k-points): 3 s on 4 vCPUs (AMD EPYC).", "Together these used 83 vCPU-minutes."]}}